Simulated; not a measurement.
{"formula": "CuInS2", "space_group": "I-42d", "property": "the gap's shift by zero-point motion and by warming, and its slope", "method": {"name": "the gap with temperature, starting from the crystal as relaxed in r²SCAN", "program": "VASP 6.6.1; our DFT code; the learned potential PET-OMAD; the learned potential PET-MAD", "settings": {"functional": "r2SCAN"}, "run_in": "r²SCAN", "by_quantity": ["band gap: r²SCAN's gap plus its shift to 300 K, by r²SCAN's harmonic phonons, and in part a learned potential's expansion of a structure that it relaxed and DFT didn't", "slope of the gap with temperature, zero-point shift of the gap: r²SCAN's harmonic phonons, and in part a learned potential's expansion of a structure that it relaxed and DFT didn't"], "in_general": "Second-order perturbation theory (Allen, Heine and Cardona, non-adiabatic) shifts the ground state's band edges by PBEsol's or r²SCAN's harmonic phonons, corrected for long polar waves. Thermal expansion comes from a learned potential, which relaxes the crystal itself, and its effect from the ground state's method. Anharmonicity, spin–orbit coupling and excitons are omitted. PBE's zero-point shifts mostly lie within 25% of measured ones (Miglio and others, 2020), and slopes are usually too gentle. A run that names no functional takes r²SCAN where the tool allows that for the crystal, and otherwise PBEsol. In our tests on 15 crystals, r²SCAN's zero-point shifts were 40% over measured ones at the median. PBEsol's shifts are ABINIT's or Quantum ESPRESSO 7.5's, with our own pseudopotentials. r²SCAN's are VASP's, from displaced supercells. Our scripts join the sums and work out α, the expansion, supercells' force constants and, outside ABINIT, the longest waves."}, "structure": {"cell": {"a": 5.521, "c": 11.132}, "sites": [["Cu", "4a", 0, 0, 0], ["In", "4b", 0, 0, 0.5], ["S", "8d", 0.2217, 0.25, 0.125]], "relaxed_in": "r²SCAN", "starting_structure": "a measured one from the Crystallography Open Database"}, "values": {"zero-point_shift_of_the_gap_with_r²SCAN's_phonons_in_meV": -57, "shift_of_the_gap_at_300_K_from_the_static_crystal's_with_r²SCAN's_phonons_in_meV": -74, "change_of_the_gap_with_temperature_near_300_K_with_r²SCAN's_phonons_in_meV/K": -0.135, "change_of_the_gap_with_temperature_near_300_K_at_a_fixed_lattice_with_r²SCAN's_phonons_in_meV/K": -0.039, "zero-point_shift_of_the_gap_at_a_fixed_lattice_with_r²SCAN's_phonons_in_meV": -35, "shift_of_the_gap_at_300_K_at_a_fixed_lattice_with_r²SCAN's_phonons_in_meV": -35, "band_gap_at_300_K_with_r²SCAN's_phonons_in_eV": 0.28, "Fröhlich_coupling_α_of_the_more_strongly_coupled_carrier_with_r²SCAN's_phonons": 0.5}, "notes_on_the_results": {"notes": ["The gap with temperature, by the non-adiabatic theory of Allen, Heine and Cardona in VASP, with r²SCAN's electrons and harmonic phonons in the ground state's own cell. Between the ground state's band edges this calculation has a gap of 0.37 eV.", "At a fixed lattice, zero-point motion moves the valence edge (at Γ) by +14 meV and the conduction edge (at Γ) by −21, and so the gap by −35. At 300 K these are +4, −32 and −35 meV.", "For comparison, the long-range field of polar phonons alone would bind a hole by 17 meV (α = 0.49, with ⟨√m⟩² = 0.88 electron masses), and an electron by 5 meV (α = 0.15, with ⟨√m⟩² = 0.084 electron masses). That is Fröhlich's αħω, with ε∞ = 9.2, ε₀ = 12.2 and a mean polar phonon of 35 meV. The Born charges and ε∞ are by perturbation theory in our DFT code, with r²SCAN.", "The phonons' mean energy is 23 meV. The atoms' root mean square displacements along one axis at 0 and 300 K are, in pm: S 5.1 and 9.9; Cu 5.5 and 13.1; In 4.1 and 10.3.", "The thermal expansion is by the quasi-harmonic approximation to first order, in the learned potential PET-OMAD, on a structure that the potential relaxed and DFT didn't. Put on the ground state's own cell, it changes the volume by +0.53% at 0 K and +0.67% at 300 K, by which temperature it has changed a by +0.69% and c by −0.71%. In r²SCAN that moves the gap by −21 and −39 meV, with a slope of −0.096 meV/K near 300 K. A second learned potential, PET-MAD, gives its own expansion, likewise of a structure that it relaxed, by which the gap in r²SCAN moves by −17 and −29 meV, with a slope of −0.073 meV/K. Such potentials' expansions are typically 10 to 20% off measurement, and they often err on which axis expands more.", "In all, the gap lies −57 meV from the static crystal's at 0 K, and −74 meV at 300 K. Near 300 K it changes by −0.135 meV/K: −0.039 by vibrations and −0.096 by expansion. With r²SCAN's static gap of 0.36 eV, that leaves 0.28 eV at 300 K.", "The phonons were calculated in one supercell, of 64 atoms and with one wave vector for its electrons, and interpolated to a mesh of 16×16×16, with a correction for longer polar waves. Halving that mesh moves the shifts at 0 and 300 K by 7 and 4 meV, and the slope by 0.01 meV/K. The interpolation has the atoms' dipoles but not their quadrupoles, which overstates the piezoelectric coupling to sound, and can steepen the gap's fall by a few hundredths of a meV/K. The gap is narrower than any on which the supercell's one wave vector has been tested, so that may screen the vibrations wrongly."], "on_the_method": {"caveats": ["A second learned potential, PET-MAD, gives its own expansion, likewise of a structure that it relaxed, by which the gap in r²SCAN moves by −17 and −29 meV, with a slope of −0.073 meV/K. Such potentials' expansions are typically 10 to 20% off measurement, and they often err on which axis expands more."]}}, "run_times": {"this_calculation": ["Our DFT code, r²SCAN single point, 8 runs (8 atoms, 245 k-points): 8 to 11 s each on 4 vCPUs (Intel Xeon), summing to 82 s.", "Our DFT code, r²SCAN DFPT permittivity and Born charges with their ground state (8 atoms, 245 k-points, 7,488-point k-mesh for the field's response in a reduced basis): 29 min on 32 vCPUs (AMD EPYC).", "The learned potential PET-OMAD, relaxation, and quasi-harmonic phonons in supercells (8-atom unit cell): 2.1 min on 4 vCPUs (AMD EPYC).", "Our DFT code, r²SCAN single point with band energies, 7 runs (8 atoms, 147 k-points, bands at 40 k-points): 12 to 15 s each on 4 vCPUs (Intel Xeon), summing to 92 s.", "The learned potential PET-MAD, relaxation, and quasi-harmonic phonons in supercells (8-atom unit cell): 3.6 min on 4 vCPUs (AMD EPYC)."]}}